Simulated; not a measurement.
{"formula": "Y2HfGe2", "space_group": "P4/mbm", "property": "plasma frequency and Fermi velocity", "method": {"name": "r²SCAN", "program": "The DFT code and BoltzTraP2 26.3.1", "known_error": "In our tests on 28 metals, its plasma frequencies missed the measured ones by 13% in the median and were mostly too high, most of all in the magnets Fe and FeSn, at 1.7 and 2.6 times the measured."}, "notes": ["BoltzTraP2 interpolated the bands from 1555 irreducible k-points. The sums over the Fermi surface are at 300 K, without spin–orbit coupling. The plasma frequency is Drude's, unscreened. All electrons are taken to have one mean free path λ, which isn't calculated. Correlations that make electrons heavier are left out.", "These are the figures of the magnetic order that is given, and can change much with that order."], "caution": "The crystal's structure or ground state is in some doubt; see the notes after the results.", "structure": {"cell": {"a": 7.367, "c": 4.171}, "sites": [["Y", "4g", 0.167, 0.667, 0], ["Hf", "2b", 0, 0, 0.5], ["Ge", "4h", 0.3601, 0.8601, 0.5]], "relaxed_in": "r²SCAN", "starting_structure": "a calculated one from the Alexandria database"}, "values": {"plasma_frequency_eV": 2.24, "rms_fermi_velocity_1e5_m_per_s": 2.73, "resistivity_times_mean_free_path_1e-16_ohm_m2": 29.2, "lowest_plasma_frequency_eV": 1.58, "highest_plasma_frequency_eV": 2.51, "resistivity_times_mean_free_path_along_best_axis_1e-16_ohm_m2": 24.9, "resistivity_times_mean_free_path_along_worst_axis_1e-16_ohm_m2": 44.3, "spin_polarisation_of_current_percent": 6}, "ground_state": {"method": "r²SCAN", "program": "dft", "energy_above_hull_meV_per_atom": 118, "magnetic_order": "ferromagnetic", "kind_of_order_is_decided_in_this_method": false}, "notes_on_the_results": {"notes": ["The plasma frequency is 2.51 eV in the ab plane and 1.58 along c, with a root mean square of 2.24.", "The resistivity times λ is 24.9 × 10⁻¹⁶ Ω m² in the ab plane and 44.3 along c, with a harmonic mean of 29.2.", "The mean plasma frequency is 1.63 eV for the majority spin and 1.54 eV for the minority spin, which add in squares. In these sums the two spins have 0.34 and 0.24 states per eV and atom, with root-mean-square velocities of 2.59 and 2.92 × 10⁵ m/s. With one relaxation time, the current's spin polarisation is 6%, in favour of the majority spin.", "The remaining notes are on the crystal's structure and ground state.", "The magnetic order is undecided, since the lowest states are too close to rank with confidence. DFT often gives a metal weak moments that the real one lacks, so this one's may not be real."]}, "run_times": {"this_property": ["r²SCAN single point with band energies, 10 runs (10 atoms, 384 k-points, spin-polarised): from 22 s (bands at 48 k-points) to 92 s (bands at 778 k-points) on 16 vCPUs, summing to 8.5 min.", "BoltzTraP2, band interpolation and Boltzmann transport, 5 runs (10 atoms, 15 bands): from 4 s (48 irreducible k-points) to 23 s (1,555 irreducible k-points) on 4 vCPUs (AMD EPYC), summing to 44 s.", "Together these used 2.3 vCPU-hours."]}}